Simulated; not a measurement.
{"material": "amorphous SiO₂/largely crystalline HfO₂ with an oxide layer of 75% Ce and 25% Al", "family": "dipole layers between amorphous silica and largely crystalline hafnia", "design": {"dopant": "Al", "codopant": "Ce", "share": 75}, "added_cations_1e14_per_cm2": {"Al": 1.81, "Ce": 5.44}, "method": "Learned potentials made this structure. NEP89 quenched the two films, and PET-MAD relaxed them, and then, with every mass set to 25 u, melted the middle of the stack at 5000 K, held it at 3200 K for 4.5 ps, cooled it to 1400 K in 9 ps and then to 100 K, and relaxed it. r²SCAN at 500 eV (PAW, Γ point, dipole correction) then relaxed it for up to 12 steps, towards 0.12 eV/Å. Atoms tagged 0 stayed where the potentials put them, and those tagged 2 moved as one body. The undoped stacks' and crystalline oxides' values were calculated beforehand in the DFT code, with the same PAW files. A threshold shift is the vacuum step of a blank, which is the same stack with a layer of HfO₂, less this stack's.", "check_against_measurements": "This method missed its check: for six elements, differences between mean shifts were 0.32 V off, where 0.25 was allowed and predicting no change gives 0.44. That supports a large change's direction, and not its size. The other quantities are unchecked. Measured with Al alone, in other stacks: +40 mV for each 10¹⁴/cm² (Suarez-Segovia et al., IEEE Electron Device Letters), and +0.12 V for 0.56 nm of its oxide (Zheng et al., IEEE Transactions on Electron Devices, 2022). No measured shift was compared for Ce.", "limits": "There is no silicon channel, gate metal or fixed charge, and the layer was put at the interface by hand. The potentials have no explicit long-range electrostatics. PET-MAD's energies favour large dipoles more than r²SCAN's do, so it probably exaggerates differences between layers. The slab's free faces can set its gap. The melt's height is fixed by an assumed volume for each oxide, which the added thickness mostly repeats.", "note": "This is one small glass. Its step scatters from glass to glass by 0.6 to 1.2 V, depending on the layer, so only the mean of many is a prediction. A state's shares are as the DFT code divides it among the atoms, and another division would give other shares.", "zero_of_the_shifts": "The blank only adds HfO₂ to HfO₂, which should shift nothing, yet its vacuum step lies 0.26 ± 0.05 V from that of the stack with no layer, for an unknown cause. So the zero of these shifts is unsure by about that much, and those from the blank were mostly more negative than the measured ones.", "threshold_shift_of_all_cells_V": {"mean": -0.369, "standard_error": 0.062, "cells": 121, "mean_from_the_stack_with_no_layer": -0.102}, "r2SCAN": {"vacuum_step_hafnia_less_silica_eV": -1.058, "slab_gap_eV": 1.58, "highest_filled_state_shares": {"O": 0.95, "Si": 0.0, "Hf": 0.04, "Ce": 0.01, "Al": 0.0}, "lowest_empty_state_shares": {"O": 0.04, "Si": 0.0, "Hf": 0.0, "Ce": 0.96, "Al": 0.0}, "threshold_shift_V": -0.56, "largest_force_left_eV_per_angstrom": 0.248, "dopants": {"Al": {"effective_coordination_number": 4.33, "oxygen_bond_angstrom": 1.824, "share_of_its_oxygens_on_Si": 0.38, "share_of_its_oxygens_on_Hf": 0.62}, "Ce": {"effective_coordination_number": 5.26, "oxygen_bond_angstrom": 2.243, "share_of_its_oxygens_on_Si": 0.24, "share_of_its_oxygens_on_Hf": 0.76}}, "Si_O_Si_bridges": 42, "oxygens_on_one_Si": 12, "O_O_bonds": 0}, "structure_from_the_learned_potentials": {"cell_angstrom": [10.5, 10.5, 29.0], "elements": "O O O O O O Si Si O Si Si O Si Si O O O Si O O O O O Si O Si O O O O O O Si O O Si Si Si O Si O O O O Si O O O Si O O Si Si Si O Si O O O Si O Si O O O Si O O O Si O O O Hf O Hf O O Hf O O O O O Hf Hf O O O O O O Hf O Hf O O O O Hf O O O O O O Hf Hf Hf Hf O O Hf O O O Hf Hf O O O Hf O O O Hf Hf Hf O Hf O O O Hf Hf O O Hf O O O O O Hf Ce O O O O Ce Ce Al O O O Ce O O Ce O O O Al O Ce O O", "tags": "01001011010111000000111110000110010111011001010100001110001000111111111121122112221212221211211211112221111212112222212221212222212112111211211111111111111111111111111", "positions_angstrom": [[6.141, 8.973, 7.327], [0.833, 6.605, 12.022], [9.391, 1.949, 9.087], [10.166, 5.298, 6.281], [0.774, 7.717, 9.868], [6.963, 2.756, 8.44], [8.366, 3.207, 9.228], [10.097, 0.112, 12.281], [1.742, 6.793, 5.509], [4.62, 8.721, 10.494], [8.683, 5.002, 6.887], [6.735, 1.638, 13.098], [9.436, 3.901, 12.031], [3.382, 9.603, 13.047], [5.403, 3.307, 6.482], [3.148, 7.397, 7.686], [1.824, 9.548, 8.01], [3.17, 6.574, 6.281], [3.683, 3.306, 8.46], [4.172, 9.455, 9.076], [5.932, 9.402, 11.16], [3.305, 9.155, 16.502], [8.837, 5.348, 12.383], [3.395, 3.792, 10.018], [4.799, 7.138, 10.194], [0.199, 6.823, 6.031], [8.494, 9.266, 6.603], [4.538, 7.1, 5.553], [6.724, 8.22, 5.032], [2.31, 5.022, 10.1], [0.487, 4.088, 11.573], [7.877, 6.436, 6.666], [0.592, 8.653, 8.597], [4.784, 4.424, 10.634], [10.077, 9.801, 9.08], [9.033, 0.42, 9.529], [0.045, 7.791, 11.305], [6.817, 5.782, 14.332], [7.638, 0.006, 8.841], [7.872, 6.421, 11.703], [3.241, 0.634, 12.524], [3.407, 5.007, 6.533], [8.854, 4.558, 8.461], [8.897, 7.632, 11.295], [5.357, 8.448, 5.97], [3.016, 0.805, 15.522], [4.016, 9.436, 6.312], [8.068, 6.259, 15.279], [8.147, 7.855, 5.821], [7.968, 3.675, 6.202], [6.979, 1.038, 6.494], [7.304, 10.127, 7.315], [2.219, 1.833, 12.24], [5.489, 5.72, 9.935], [5.478, 6.267, 15.119], [4.506, 4.257, 7.448], [0.11, 7.644, 7.433], [5.345, 5.358, 8.362], [6.854, 6.74, 12.944], [3.329, 9.028, 7.761], [9.567, 7.525, 5.053], [6.842, 2.643, 6.83], [8.429, 3.389, 10.843], [9.255, 10.475, 13.648], [3.481, 8.723, 11.68], [6.676, 2.548, 14.463], [5.675, 8.71, 17.03], [0.331, 9.214, 11.969], [7.031, 5.885, 10.429], [1.628, 5.261, 11.576], [8.895, 0.333, 11.162], [0.711, 1.257, 12.044], [10.258, 3.585, 23.966], [9.039, 0.497, 15.726], [10.301, 10.464, 20.208], [10.256, 10.276, 22.441], [5.007, 9.157, 22.154], [4.781, 9.618, 13.928], [3.189, 9.423, 18.506], [5.006, 6.435, 21.954], [5.007, 3.906, 22.144], [6.755, 3.586, 23.964], [6.626, 2.61, 20.14], [8.506, 9.161, 22.148], [4.975, 1.41, 19.775], [6.756, 5.024, 22.434], [10.259, 6.392, 23.906], [10.254, 1.142, 23.918], [10.174, 4.313, 16.481], [1.506, 9.156, 22.149], [10.208, 5.28, 20.277], [2.984, 3.884, 15.822], [1.506, 7.683, 23.538], [1.561, 0.138, 18.306], [0.395, 3.4, 14.845], [8.508, 3.91, 22.152], [4.668, 0.36, 18.02], [8.92, 0.111, 17.726], [0.269, 9.383, 16.156], [4.956, 10.327, 15.993], [5.014, 1.184, 21.957], [8.507, 6.438, 21.952], [3.254, 8.832, 23.968], [8.391, 2.914, 18.245], [3.285, 0.045, 20.301], [1.398, 2.888, 18.224], [5.13, 6.649, 19.893], [1.507, 2.436, 23.543], [8.615, 6.732, 19.834], [5.006, 7.685, 23.541], [0.17, 1.596, 15.577], [6.743, 5.257, 20.38], [10.259, 5.022, 22.435], [3.257, 6.389, 23.91], [1.511, 6.433, 21.952], [10.255, 8.833, 23.965], [3.256, 10.27, 22.44], [10.389, 9.296, 18.394], [6.756, 6.392, 23.909], [6.757, 8.834, 23.967], [8.508, 1.19, 21.957], [1.491, 1.491, 19.82], [1.508, 3.903, 22.148], [2.295, 6.75, 16.154], [3.258, 3.583, 23.965], [3.258, 5.022, 22.435], [8.506, 7.688, 23.536], [5.008, 2.438, 23.539], [3.259, 1.141, 23.909], [6.76, 4.024, 18.736], [1.503, 1.183, 21.96], [6.826, 7.656, 19.41], [7.837, 2.122, 15.495], [6.757, 10.276, 22.442], [10.157, 3.984, 18.58], [7.043, 10.067, 15.19], [3.262, 5.358, 20.191], [8.507, 2.438, 23.543], [3.535, 7.848, 19.742], [3.257, 2.56, 19.937], [6.761, 1.143, 23.917], [10.264, 7.86, 20.031], [5.196, 2.085, 15.101], [1.544, 6.729, 19.81], [3.16, 5.957, 14.585], [9.118, 7.743, 17.729], [6.692, 4.16, 14.102], [5.358, 5.624, 18.16], [1.539, 8.095, 18.294], [6.933, 7.226, 17.005], [3.218, 4.049, 18.211], [3.432, 2.398, 14.995], [6.633, 0.059, 20.292], [10.244, 2.545, 20.044], [2.211, 9.08, 14.011], [6.9, 10.053, 12.99], [2.852, 5.193, 12.633], [1.204, 5.493, 18.259], [0.146, 6.502, 16.256], [2.825, 2.588, 10.94], [5.1, 2.968, 18.159], [8.341, 5.408, 18.317], [1.912, 9.855, 15.599], [0.872, 5.442, 14.527], [8.386, 1.222, 19.696], [2.216, 2.695, 13.644], [9.532, 3.115, 13.426]]}, "structure_after_r2SCAN": {"cell_angstrom": [10.5, 10.5, 29.0], "elements": "O O O O O O Si Si O Si Si O Si Si O O O Si O O O O O Si O Si O O O O O O Si O O Si Si Si O Si O O O O Si O O O Si O O Si Si Si O Si O O O Si O Si O O O Si O O O Si O O O Hf O Hf O O Hf O O O O O Hf Hf O O O O O O Hf O Hf O O O O Hf O O O O O O Hf Hf Hf Hf O O Hf O O O Hf Hf O O O Hf O O O Hf Hf Hf O Hf O O O Hf Hf O O Hf O O O O O Hf Ce O O O O Ce Ce Al O O O Ce O O Ce O O O Al O Ce O O", "tags": "01001011010111000000111110000110010111011001010100001110001000111111111121122112221212221211211211112221111212112222212221212222212112111211211111111111111111111111111", "positions_angstrom": [[6.141, 8.973, 7.327], [0.783, 6.585, 12.014], [9.391, 1.949, 9.087], [10.166, 5.298, 6.281], [0.761, 7.69, 9.849], [6.963, 2.756, 8.44], [8.359, 3.202, 9.221], [10.033, 0.075, 12.262], [1.742, 6.793, 5.509], [4.503, 8.689, 10.509], [8.683, 5.002, 6.887], [6.632, 1.56, 13.005], [9.392, 3.881, 12.003], [3.201, 9.689, 13.004], [5.403, 3.307, 6.482], [3.148, 7.397, 7.686], [1.824, 9.548, 8.01], [3.17, 6.574, 6.281], [3.683, 3.306, 8.46], [4.172, 9.455, 9.076], [5.836, 9.315, 11.177], [2.862, 9.198, 16.388], [8.788, 5.326, 12.366], [3.342, 3.802, 9.995], [4.678, 7.104, 10.224], [0.199, 6.823, 6.031], [8.494, 9.266, 6.603], [4.538, 7.1, 5.553], [6.724, 8.22, 5.032], [2.271, 5.047, 10.066], [0.416, 4.087, 11.482], [7.877, 6.436, 6.666], [0.592, 8.653, 8.597], [4.727, 4.416, 10.635], [10.077, 9.801, 9.08], [9.032, 0.422, 9.522], [-0.004, 7.756, 11.266], [6.763, 5.708, 14.225], [7.638, 0.006, 8.841], [7.831, 6.394, 11.661], [3.291, 0.7, 12.407], [3.407, 5.007, 6.533], [8.854, 4.558, 8.461], [8.853, 7.589, 11.228], [5.357, 8.448, 5.97], [2.969, 0.897, 15.568], [4.016, 9.436, 6.312], [7.96, 6.227, 15.218], [8.147, 7.855, 5.821], [7.968, 3.675, 6.202], [6.979, 1.038, 6.494], [7.304, 10.127, 7.315], [2.168, 1.825, 12.179], [5.424, 5.714, 9.94], [5.38, 6.041, 15.019], [4.506, 4.257, 7.448], [0.11, 7.644, 7.433], [5.345, 5.358, 8.362], [6.8, 6.732, 12.892], [3.329, 9.028, 7.761], [9.567, 7.525, 5.053], [6.842, 2.643, 6.83], [8.364, 3.378, 10.832], [9.129, 10.392, 13.59], [3.322, 8.75, 11.661], [6.633, 2.53, 14.328], [5.233, 8.401, 16.748], [0.244, 9.179, 11.919], [6.971, 5.885, 10.399], [1.567, 5.244, 11.537], [8.852, 0.336, 11.14], [0.677, 1.198, 12.017], [9.854, 3.436, 23.878], [8.864, 0.352, 15.646], [9.933, 10.324, 20.111], [9.852, 10.127, 22.352], [4.602, 9.008, 22.065], [4.579, 9.551, 13.91], [2.798, 9.29, 18.403], [4.602, 6.286, 21.866], [4.603, 3.757, 22.056], [6.35, 3.437, 23.875], [6.234, 2.467, 20.07], [8.102, 9.012, 22.06], [4.605, 1.24, 19.71], [6.352, 4.875, 22.346], [9.855, 6.243, 23.818], [9.85, 0.993, 23.829], [9.902, 4.155, 16.381], [1.101, 9.007, 22.061], [9.791, 5.129, 20.181], [2.71, 3.8, 15.799], [1.101, 7.534, 23.45], [1.187, 0.036, 18.18], [0.311, 3.248, 14.854], [8.103, 3.762, 22.064], [4.424, 0.097, 18.006], [8.592, 0.012, 17.641], [-0.066, 9.295, 16.096], [4.653, 10.171, 15.965], [4.61, 1.036, 21.868], [8.102, 6.289, 21.863], [2.849, 8.683, 23.88], [8.0, 2.783, 18.152], [2.87, -0.105, 20.2], [1.01, 2.759, 18.145], [4.75, 6.494, 19.802], [1.102, 2.288, 23.454], [8.241, 6.574, 19.774], [4.602, 7.536, 23.452], [0.238, 1.289, 15.423], [6.353, 5.112, 20.286], [9.854, 4.873, 22.346], [2.853, 6.24, 23.822], [1.107, 6.284, 21.864], [9.85, 8.684, 23.877], [2.852, 10.121, 22.352], [10.021, 9.166, 18.308], [6.351, 6.243, 23.821], [6.352, 8.685, 23.878], [8.103, 1.042, 21.869], [1.098, 1.351, 19.738], [1.104, 3.755, 22.06], [2.08, 6.67, 16.108], [2.853, 3.434, 23.877], [2.853, 4.873, 22.347], [8.101, 7.539, 23.448], [4.604, 2.289, 23.451], [2.855, 0.992, 23.821], [6.355, 3.852, 18.655], [1.098, 1.035, 21.871], [6.444, 7.498, 19.293], [7.817, 2.066, 15.331], [6.352, 10.127, 22.353], [9.759, 3.843, 18.484], [6.908, 9.996, 15.169], [2.859, 5.219, 20.1], [8.103, 2.289, 23.455], [3.168, 7.693, 19.61], [2.871, 2.411, 19.857], [6.357, 0.994, 23.829], [9.873, 7.718, 19.95], [5.136, 2.266, 14.974], [1.168, 6.606, 19.725], [3.013, 5.828, 14.609], [8.8, 7.596, 17.612], [6.765, 4.114, 13.895], [4.954, 5.445, 18.077], [1.16, 7.968, 18.211], [6.657, 7.039, 16.939], [2.849, 3.897, 18.179], [3.391, 2.428, 14.92], [6.247, -0.091, 20.214], [9.854, 2.415, 19.95], [1.911, 9.479, 13.922], [6.767, 9.989, 12.976], [2.774, 5.148, 12.616], [0.798, 5.39, 18.17], [-0.105, 6.399, 16.168], [2.714, 2.605, 10.875], [4.72, 2.762, 18.077], [7.936, 5.279, 18.213], [1.508, 10.181, 15.549], [0.715, 5.284, 14.498], [8.011, 1.079, 19.618], [2.152, 2.667, 13.59], [9.527, 3.04, 13.361]]}, "run_times": ["melt and quench of 2 cells with the learned potential PET-MAD, 64 runs (167 atoms): 2,063 to 5,557 s each on 4 vCPUs (AMD EPYC, Intel Xeon).", "r²SCAN relaxation, 128 runs (167 atoms): 404 to 10,695 s each on 16 vCPUs (AMD EPYC, Intel Xeon).", "HSE06 single point, 3 runs (167 atoms): 471 to 1,102 s each on 16 vCPUs (AMD EPYC, Intel Xeon)."]}